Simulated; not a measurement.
{"material": "amorphous SiO₂/largely crystalline HfO₂ with an oxide layer of 50% B and 50% Ra", "family": "dipole layers between amorphous silica and largely crystalline hafnia", "design": {"dopant": "Ra", "codopant": "B", "share": 50}, "added_cations_1e14_per_cm2": {"B": 3.63, "Ra": 3.63}, "method": "Learned potentials made this structure. NEP89 quenched the two films, and PET-MAD relaxed them, and then, with every mass set to 25 u, melted the middle of the stack at 5000 K, held it at 3200 K for 4.5 ps, cooled it to 1400 K in 9 ps and then to 100 K, and relaxed it. r²SCAN at 500 eV (PAW, Γ point, dipole correction) then relaxed it for up to 12 steps, towards 0.12 eV/Å. Atoms tagged 0 stayed where the potentials put them, and those tagged 2 moved as one body. The undoped stacks' and crystalline oxides' values were calculated beforehand in the DFT code, with the same PAW files. A threshold shift is the vacuum step of a blank, which is the same stack with a layer of HfO₂, less this stack's.", "check_against_measurements": "This method missed its check: for six elements, differences between mean shifts were 0.32 V off, where 0.25 was allowed and predicting no change gives 0.44. That supports a large change's direction, and not its size. The other quantities are unchecked. No measured shift was compared for B. No measured shift was compared for Ra.", "limits": "There is no silicon channel, gate metal or fixed charge, and the layer was put at the interface by hand. The potentials have no explicit long-range electrostatics. PET-MAD's energies favour large dipoles more than r²SCAN's do, so it probably exaggerates differences between layers. The slab's free faces can set its gap. The melt's height is fixed by an assumed volume for each oxide, which the added thickness mostly repeats.", "note": "This is one small glass. Its step scatters from glass to glass by 0.6 to 1.2 V, depending on the layer, so only the mean of many is a prediction. A state's shares are as the DFT code divides it among the atoms, and another division would give other shares.", "zero_of_the_shifts": "The blank only adds HfO₂ to HfO₂, which should shift nothing, yet its vacuum step lies 0.26 ± 0.05 V from that of the stack with no layer, for an unknown cause. So the zero of these shifts is unsure by about that much, and those from the blank were mostly more negative than the measured ones.", "threshold_shift_of_all_cells_V": {"mean": -0.933, "standard_error": 0.08, "cells": 128, "mean_from_the_stack_with_no_layer": -0.669}, "r2SCAN": {"vacuum_step_hafnia_less_silica_eV": -0.358, "slab_gap_eV": 3.563, "highest_filled_state_shares": {"O": 0.96, "Si": 0.0, "Hf": 0.04, "B": 0.0, "Ra": 0.0}, "lowest_empty_state_shares": {"O": 0.43, "Si": 0.0, "Hf": 0.57, "B": 0.0, "Ra": 0.0}, "threshold_shift_V": -1.317, "largest_force_left_eV_per_angstrom": 0.033, "dopants": {"B": {"effective_coordination_number": 2.46, "oxygen_bond_angstrom": 1.31, "share_of_its_oxygens_on_Si": 0.22, "share_of_its_oxygens_on_Hf": 0.33}, "Ra": {"effective_coordination_number": 7.29, "oxygen_bond_angstrom": 2.871, "share_of_its_oxygens_on_Si": 0.21, "share_of_its_oxygens_on_Hf": 0.68}}, "Si_O_Si_bridges": 46, "oxygens_on_one_Si": 4, "O_O_bonds": 0}, "structure_from_the_learned_potentials": {"cell_angstrom": [10.5, 10.5, 30.0], "elements": "O O O Si O O O Si Si Si O O O O Si O O O O O O O O O O Si Si O O O Si Si O Si O O Si O O O Si Si Si O Si O O Si O O O O O O O O Si O Si O O Si Si O Si O Si Si O Si O O O Hf O O Hf O O Hf O O O Hf O O Hf Hf Hf O O Hf Hf O O O Hf Hf O O O O O O O Hf O Hf Hf Hf O O O O O O O Hf O O Hf O O Hf O Hf O O O Hf Hf O Hf O O O O O O O O Hf Hf O O B O Ra B O Ra O O O O Ra B O Ra O O B", "tags": "100111011010110110000010100110101110001000001010011100100010110000110111221221111112122221112211212222122111121212221111221121111111212112222121111111111111111111", "positions_angstrom": [[8.139, 10.24, 12.43], [8.244, 7.063, 5.464], [1.873, 1.411, 7.284], [2.527, 4.139, 12.284], [1.432, 5.328, 12.532], [2.147, 6.293, 10.486], [1.326, 9.439, 7.553], [8.236, 6.24, 11.208], [9.821, 2.595, 9.878], [7.905, 9.722, 8.76], [6.721, 3.271, 17.174], [9.821, 8.393, 6.743], [9.856, 6.313, 11.305], [1.94, 2.734, 12.916], [4.308, 3.884, 6.673], [1.286, 0.255, 11.995], [5.662, 3.472, 10.622], [9.495, 9.501, 9.09], [7.973, 9.884, 5.549], [5.726, 4.216, 5.95], [7.394, 2.097, 5.817], [3.8, 10.243, 7.778], [9.867, 1.699, 12.921], [7.485, 3.846, 7.866], [7.682, 6.072, 9.68], [7.238, 3.66, 6.253], [0.405, 1.994, 7.033], [0.632, 2.584, 10.805], [7.626, 4.914, 11.933], [1.698, 5.361, 8.02], [4.481, 8.969, 13.775], [2.68, 9.256, 8.4], [3.138, 3.868, 10.789], [2.101, 9.398, 11.634], [8.82, 1.479, 10.487], [7.784, 0.582, 7.879], [1.443, 4.853, 6.489], [3.001, 4.612, 5.978], [5.89, 3.859, 13.405], [8.394, 4.509, 5.475], [8.338, 4.94, 8.724], [3.43, 1.327, 7.673], [1.965, 6.646, 8.959], [0.536, 7.417, 9.016], [7.104, 9.137, 11.762], [4.382, 4.26, 8.277], [9.217, 4.077, 9.784], [0.031, 8.687, 8.145], [7.431, 8.528, 7.721], [2.441, 9.499, 10.032], [3.339, 9.341, 12.64], [5.837, 9.201, 12.777], [0.649, 3.451, 6.396], [0.347, 5.81, 5.686], [7.039, 9.603, 10.166], [4.195, 2.248, 6.586], [9.213, 5.822, 6.001], [9.158, 5.789, 7.628], [6.598, 3.672, 11.959], [9.852, 1.128, 6.153], [9.961, 5.027, 14.195], [0.848, 1.777, 12.201], [8.248, 0.815, 6.325], [3.086, 7.684, 8.34], [8.273, 8.459, 6.306], [10.147, 2.132, 8.428], [0.93, 6.542, 11.563], [4.26, 3.388, 9.698], [3.798, 1.894, 9.145], [8.549, 1.249, 12.057], [1.159, 8.089, 12.029], [7.66, 7.618, 11.819], [9.182, 1.058, 22.26], [5.258, 9.894, 22.961], [8.799, 3.362, 19.132], [3.984, 2.752, 24.158], [5.457, 6.215, 22.648], [4.002, 9.853, 20.414], [1.755, 6.619, 20.9], [3.423, 4.572, 20.009], [1.323, 9.538, 20.484], [4.368, 6.405, 20.068], [7.33, 2.26, 12.376], [2.878, 7.777, 23.904], [7.741, 6.022, 16.008], [1.09, 4.428, 22.465], [5.351, 2.682, 22.618], [7.812, 1.015, 23.796], [0.42, 6.424, 22.448], [6.951, 8.485, 18.447], [3.668, 2.45, 20.004], [2.44, 0.869, 20.482], [2.638, 4.43, 23.767], [3.438, 9.732, 24.353], [8.882, 3.718, 21.978], [7.266, 6.616, 21.515], [0.019, 2.626, 22.725], [0.609, 9.473, 18.426], [6.057, 8.163, 23.45], [6.906, 6.002, 24.145], [3.844, 4.335, 22.122], [6.372, 4.4, 22.241], [6.292, 3.279, 20.285], [8.772, 9.536, 23.758], [1.183, 8.372, 22.995], [8.303, 4.524, 17.516], [1.548, 9.459, 16.619], [3.355, 10.364, 16.805], [7.792, 4.682, 20.538], [8.033, 7.636, 23.319], [7.038, 0.983, 19.203], [9.18, 2.685, 24.278], [9.845, 0.594, 18.194], [1.507, 2.76, 24.33], [1.608, 6.186, 24.209], [1.162, 0.769, 22.79], [4.415, 4.283, 18.308], [8.1, 8.014, 20.031], [4.483, 3.294, 15.112], [9.787, 7.927, 18.746], [10.269, 9.865, 22.196], [3.911, 7.805, 22.246], [9.066, 3.268, 15.755], [5.486, 2.61, 18.633], [6.195, 0.072, 24.536], [5.734, 9.852, 19.192], [4.228, 7.565, 14.481], [9.458, 7.939, 21.883], [6.545, 9.114, 20.943], [3.113, 7.997, 20.13], [8.939, 1.274, 19.799], [9.675, 5.787, 20.609], [7.944, 4.328, 23.643], [4.501, 10.098, 15.003], [6.475, 0.953, 22.231], [9.139, 9.858, 20.416], [2.216, 0.51, 18.537], [6.705, 2.767, 24.126], [9.336, 6.061, 23.655], [3.861, 0.955, 22.282], [4.063, 6.043, 24.167], [0.457, 6.205, 19.14], [2.737, 1.151, 23.929], [0.556, 1.881, 20.611], [10.166, 5.324, 17.461], [8.566, 6.937, 15.634], [3.698, 4.627, 13.272], [6.655, 1.38, 15.363], [4.658, 3.955, 13.942], [1.863, 7.614, 18.539], [1.42, 6.748, 15.348], [2.393, 4.18, 15.865], [2.957, 1.841, 16.149], [7.512, 5.775, 18.852], [1.692, 4.587, 19.161], [5.193, 6.61, 17.012], [3.197, 3.127, 15.729], [5.001, 0.829, 17.72], [0.888, 2.758, 17.526], [4.193, 8.865, 18.032], [9.357, 7.823, 15.28], [9.531, 4.125, 14.918]]}, "structure_after_r2SCAN": {"cell_angstrom": [10.5, 10.5, 30.0], "elements": "O O O Si O O O Si Si Si O O O O Si O O O O O O O O O O Si Si O O O Si Si O Si O O Si O O O Si Si Si O Si O O Si O O O O O O O O Si O Si O O Si Si O Si O Si Si O Si O O O Hf O O Hf O O Hf O O O Hf O O Hf Hf Hf O O Hf Hf O O O Hf Hf O O O O O O O Hf O Hf Hf Hf O O O O O O O Hf O O Hf O O Hf O Hf O O O Hf Hf O Hf O O O O O O O O Hf Hf O O B O Ra B O Ra O O O O Ra B O Ra O O B", "tags": "100111011010110110000010100110101110001000001010011100100010110000110111221221111112122221112211212222122111121212221111221121111111212112222121111111111111111111", "positions_angstrom": [[8.143, 10.251, 12.395], [8.244, 7.063, 5.464], [1.873, 1.411, 7.284], [2.492, 4.12, 12.212], [1.36, 5.263, 12.469], [2.157, 6.314, 10.482], [1.326, 9.439, 7.553], [8.234, 6.244, 11.195], [9.808, 2.597, 9.874], [7.905, 9.722, 8.76], [6.474, 3.578, 16.861], [9.821, 8.393, 6.743], [9.854, 6.346, 11.222], [1.964, 2.694, 12.847], [4.308, 3.884, 6.673], [1.157, 0.221, 11.97], [5.598, 3.488, 10.662], [9.495, 9.501, 9.09], [7.973, 9.884, 5.549], [5.726, 4.216, 5.95], [7.394, 2.097, 5.817], [3.8, 10.243, 7.778], [9.827, 1.759, 12.892], [7.485, 3.846, 7.866], [7.667, 6.07, 9.663], [7.238, 3.66, 6.253], [0.405, 1.994, 7.033], [0.618, 2.56, 10.783], [7.646, 4.89, 11.882], [1.698, 5.361, 8.02], [4.413, 9.064, 13.662], [2.68, 9.256, 8.4], [3.031, 3.861, 10.68], [2.04, 9.415, 11.599], [8.77, 1.514, 10.471], [7.784, 0.582, 7.879], [1.443, 4.853, 6.489], [3.001, 4.612, 5.978], [5.928, 3.937, 13.445], [8.394, 4.509, 5.475], [8.338, 4.94, 8.724], [3.43, 1.327, 7.673], [1.965, 6.646, 8.959], [0.536, 7.417, 9.016], [7.102, 9.144, 11.754], [4.382, 4.26, 8.277], [9.244, 4.091, 9.759], [0.031, 8.687, 8.145], [7.431, 8.528, 7.721], [2.356, 9.516, 9.996], [3.355, 9.482, 12.472], [5.824, 9.218, 12.732], [0.649, 3.451, 6.396], [0.347, 5.81, 5.686], [7.038, 9.6, 10.147], [4.195, 2.248, 6.586], [9.213, 5.822, 6.001], [9.158, 5.789, 7.628], [6.575, 3.69, 11.984], [9.852, 1.128, 6.153], [9.711, 5.46, 13.959], [0.816, 1.767, 12.189], [8.248, 0.815, 6.325], [3.086, 7.684, 8.34], [8.273, 8.459, 6.306], [10.147, 2.132, 8.428], [0.92, 6.527, 11.547], [4.233, 3.393, 9.702], [3.798, 1.894, 9.145], [8.512, 1.274, 12.047], [1.177, 8.066, 12.046], [7.657, 7.622, 11.8], [8.763, 1.431, 21.939], [4.839, 10.268, 22.64], [8.455, 3.713, 18.844], [3.565, 3.125, 23.837], [5.038, 6.588, 22.327], [3.696, 10.202, 20.191], [1.333, 7.053, 20.6], [3.167, 4.852, 19.66], [1.002, 9.858, 20.128], [4.042, 6.72, 19.819], [7.263, 2.246, 12.369], [2.459, 8.151, 23.584], [7.494, 6.376, 15.702], [0.671, 4.801, 22.144], [4.932, 3.055, 22.297], [7.392, 1.388, 23.475], [0.001, 6.797, 22.127], [6.683, 8.911, 18.133], [3.31, 2.747, 19.649], [2.1, 1.165, 20.154], [2.218, 4.804, 23.446], [3.02, 10.106, 24.032], [8.48, 4.107, 21.66], [6.883, 6.955, 21.193], [-0.4, 2.999, 22.404], [0.328, 9.776, 18.043], [5.638, 8.537, 23.129], [6.487, 6.376, 23.824], [3.425, 4.708, 21.801], [5.953, 4.774, 21.92], [5.838, 3.7, 19.934], [8.353, 9.909, 23.437], [0.764, 8.746, 22.674], [8.025, 4.851, 17.184], [1.31, 9.682, 16.265], [3.09, 10.6, 16.521], [7.39, 5.043, 20.206], [7.614, 8.01, 22.998], [6.714, 1.37, 18.916], [8.761, 3.058, 23.956], [9.54, 0.896, 17.81], [1.088, 3.134, 24.009], [1.189, 6.56, 23.888], [0.743, 1.142, 22.468], [4.077, 4.587, 17.916], [7.818, 8.334, 19.712], [4.281, 3.224, 14.886], [9.482, 8.274, 18.436], [9.85, 10.238, 21.875], [3.492, 8.178, 21.925], [8.811, 3.618, 15.417], [5.182, 2.938, 18.247], [5.776, 0.445, 24.215], [5.442, 10.205, 18.955], [4.067, 7.666, 14.322], [9.046, 8.321, 21.575], [6.266, 9.443, 20.656], [2.786, 8.341, 19.806], [8.667, 1.62, 19.416], [9.267, 6.197, 20.272], [7.525, 4.702, 23.322], [4.404, 10.207, 14.847], [6.056, 1.327, 21.91], [8.817, 10.221, 20.08], [1.922, 0.766, 18.203], [6.286, 3.141, 23.805], [8.917, 6.434, 23.334], [3.442, 1.329, 21.961], [3.644, 6.416, 23.846], [0.142, 6.539, 18.849], [2.318, 1.524, 23.608], [0.168, 2.176, 20.251], [9.9, 5.632, 17.161], [8.356, 7.277, 15.384], [3.771, 4.642, 13.017], [6.63, 1.418, 15.319], [4.623, 3.965, 13.821], [1.549, 7.901, 18.194], [1.291, 6.965, 15.175], [2.174, 4.279, 15.391], [2.552, 1.922, 15.742], [7.189, 6.115, 18.497], [1.409, 4.952, 18.921], [4.998, 6.936, 16.879], [2.916, 3.18, 15.338], [4.701, 1.126, 17.413], [0.661, 3.081, 17.257], [3.88, 9.156, 17.892], [9.168, 8.168, 15.091], [9.277, 4.509, 14.62]]}, "run_times": ["melt and quench of 2 cells with the learned potential PET-MAD, 64 runs (162 atoms): 3,363 to 5,382 s each on 4 vCPUs (AMD EPYC).", "r²SCAN relaxation, 128 runs (162 atoms): 277 to 1,927 s each on 16 vCPUs (AMD EPYC, Intel Xeon).", "HSE06 single point, 4 runs (162 atoms): 402 to 919 s each on 16 vCPUs (AMD EPYC, Intel Xeon)."]}